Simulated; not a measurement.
{"formula": "Pb2O3", "space_group": "P2_1/c", "property": "the gap and the moments in a hybrid functional", "method": {"name": "a hybrid functional, starting from the crystal as relaxed in r²SCAN", "program": "dft", "settings": {"hybrid": "r2SCAN0"}, "run_in": "r²SCAN0", "as_run": ["The DFT code calculated the crystal as relaxed in r²SCAN, with no atom moved, in r²SCAN0, which has 25% exact exchange at every range, with the rest of exchange and correlation from r²SCAN."], "in_general": "Bands and any moments are made self-consistent in the hybrid from the ground state's magnetic order, with atoms held and without spin–orbit coupling. The less a crystal screens, the more exact exchange it needs. In our tests against 125 nonmagnetic solids' measured gaps, HSE06 was mostly nearer where PBE0 gave under 5 eV, which averaged 0.5 too wide. PBE0 was nearer above. Beyond 6.5 eV both fell short. The DFT code gives the levels and the moments, and our own scripts find the band edges among them.", "caveats": ["Spin–orbit coupling, which is left out, may narrow this gap. In our tests on 186 insulators with lead, pooled over methods from PBE and r²SCAN to hybrids and G₀W₀, it took 0.3 eV off the gap in the median, and up to 1.4."]}, "notes": ["The DFT code calculated the crystal as relaxed in r²SCAN, with no atom moved, in r²SCAN0, which has 25% exact exchange at every range, with the rest of exchange and correlation from r²SCAN."], "structure": {"cell": {"a": 7.601, "b": 5.673, "c": 7.879, "beta": 113.02}, "sites": [["Pb", "4e", 0.0871, 0.2457, 0.1165], ["Pb", "4e", 0.3876, 0.7423, 0.8499], ["O", "4e", 0.0629, 0.0697, 0.3584], ["O", "4e", 0.1907, 0.5899, 0.551], ["O", "4e", 0.3677, 0.1272, 0.7621]], "relaxed_in": "r²SCAN", "starting_structure": "a calculated one from the Materials Project"}, "values": {"band_gap_by_r²SCAN0_in_eV": 2.88}, "notes_on_the_results": {"notes": ["Band gap (r²SCAN0): 2.88 eV, indirect, from a point near k = (0, 0.2, 0) to the zone-boundary point k = (0.5, 0, 0). The least direct gap is 3.06 eV, at the zone-boundary point k = (0.5, 0, 0). Spin–orbit coupling, which is left out, may narrow this gap. In our tests on 186 insulators with lead, pooled over methods from PBE and r²SCAN to hybrids and G₀W₀, it took 0.3 eV off the gap in the median, and up to 1.4. r²SCAN's own gap is 1.41 eV, and its least direct gap is 1.53 eV. Here k is in the reciprocal axes of the conventional cell."]}, "run_times": {"this_calculation": ["r²SCAN0 single point with band energies (20 atoms, 75 k-points, bands at 8 k-points): 2.7 min on 16 vCPUs (AMD EPYC)."]}}